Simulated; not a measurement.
{"formula": "Ac2HgS4", "space_group": "C2/m", "property": "orbital make-up of the electronic states", "method": {"name": "r²SCAN+rVV10, with Löwdin's projections of the states", "program": "our DFT code", "known_error": "In our tests on 61 crystals, our DFT code and VASP agreed within 0.05 eV on a centre and 1 point on a share nine times in ten, but another choice of orbitals often changes a share by 10 to 60% of itself, and typically moves a centre by 0.1 eV, or by 0.3 for an early metal's d and 0.7 for a metal's p."}, "notes": ["Our DFT code projects the states on free atoms' orbitals, made orthogonal by Löwdin's method, and our own script averages over energy, so counts and shares are approximate.", "A shell's centre is the mean energy of the middle 80% of its filled states, over all its element's atoms, and its marks are the means around their 10% and 90% points. Its count includes its share of the bonds, so a formally empty shell has one too.", "The shares of the highest filled and the lowest empty state are means over any states that are degenerate with them. Those within 0.3 eV can differ, since a flatter band nearby can outweigh that state.", "The d shell of Ac is wide enough to take in part of the neighbours' states, so its weight in the filled states can be too high.", "The f shell of Ac is empty in the free atom, so its count is mixed in from other states, and its weight in the filled states depends much on the projection.", "r²SCAN puts the empty f levels of Ac too low, so their share of the lowest empty states can be too high.", "These states are calculated without spin–orbit coupling, which would split Hg 5d.", "The remaining notes are on the crystal's structure and ground state.", "The gap in r²SCAN+rVV10 is typically 20 to 30% too narrow, by our tests."], "caution": "Some of these results are doubtful; see the notes after them.", "structure": {"cell": {"a": 17.226, "b": 4.632, "c": 12.543, "beta": 119.85}, "sites": [["Hg", "4i", 0.1253, 0, 0.1737], ["Ac", "4i", 0.1632, 0, 0.7999], ["Ac", "4i", 0.3782, 0, 0.5462], ["S", "4i", 0.0389, 0, 0.2684], ["S", "4i", 0.2019, 0, 0.0642], ["S", "4i", 0.2348, 0, 0.6204], ["S", "4i", 0.4239, 0, 0.3489]], "relaxed_in": "r²SCAN+rVV10", "starting_structure": "a calculated one from the Alexandria database"}, "values": {"filled_shells": {"Hg 5d": {"electrons_per_atom": 9.9, "centre_eV": -6.37, "lower_mark_eV": -6.8, "upper_mark_eV": -5.7}, "Ac 6d": {"electrons_per_atom": 1.7, "centre_eV": null, "lower_mark_eV": null, "upper_mark_eV": -0.7}, "Ac 5f": {"electrons_per_atom": 0.5, "centre_eV": -1.93, "lower_mark_eV": -9.4, "upper_mark_eV": -0.2}, "S 3p": {"electrons_per_atom": 4.7, "centre_eV": -1.43, "lower_mark_eV": -3.6, "upper_mark_eV": -0.3}}, "shares_within_0.3_eV_of_the_valence_band_top_percent": {"S 3p": 85, "Ac 5f": 5, "Ac 6d": 5, "Hg 5d": 1, "the rest": 3}, "shares_within_0.3_eV_of_the_conduction_band_bottom_percent": {"S 3p": 21, "Ac 6d": 20, "Ac 5f": 4, "Hg 5d": 3, "the rest": 51}, "shares_of_the_highest_filled_state_percent": {"S 3p": 87, "Ac 6d": 5, "Ac 5f": 4, "Hg 5d": 1, "the rest": 4}, "shares_of_the_lowest_empty_state_percent": {"S 3p": 20, "Ac 6d": 19, "Ac 5f": 4, "Hg 5d": 4, "the rest": 54}}, "ground_state": {"method": "r²SCAN+rVV10", "program": "our DFT code", "energy_above_hull_meV_per_atom": 30, "magnetic_order": "none"}, "notes_on_the_results": {"notes": ["Part of Ac 6d lies far down, among the s bands, which pull its lower mark down to −11.6 eV, and can pull its centre too, which comes out at −3.32 eV, so neither is given as a value.", "Energies are from the valence-band top, and states are counted down to −12 eV, or −17 for Hg 5d, Ac 6d and S 3p. A shell may have gaps between its marks, so its centre is a mean and needn't be a level. Weight in a distant band can pull a mark far out, and the centre too.", "The rest of the states lies in shells that aren't named, such as most elements' outer s, or in no orbital, as between the atoms. At the conduction-band bottom it is so large that the named shells are a poor description. Most metals' empty p shells aren't projected on, so their neighbours' counts and shares take in part of that weight."]}, "run_times": {"this_property": ["Our DFT code, r²SCAN+rVV10 single point with density of states (14 atoms, 6×6×6 k-mesh, 13×13×13 k-mesh for the density of states): 6.2 min on 16 vCPUs (Intel Xeon)."]}}